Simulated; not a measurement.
{"formula": "BaCaAu2", "space_group": "Amm2", "property": "relaxed structure and formation energy", "method": {"name": "r²SCAN", "program": "dft", "known_error": "On alloys and other crystals with few anions or none in our tests, it missed measured formation enthalpies by 0.05 eV per atom and volumes by 1.5% on average. Its competing phases and elements may have used any of our builds. Put on one zero, their energies agreed within 0.13 meV per atom in nine of ten, but about one magnetic run in fifty ended in another state."}, "notes": ["A learned potential took the relaxation's first steps, and DFT finished it. No distortion of lower symmetry was looked for, except any that an order of spins or orbitals brings, so the crystal may be unstable against one.", "The values with spin–orbit coupling rest on a further run, with no atom moved. All the others leave it out.", "The hull is built from a list of measured and predicted phases of these elements, in the same method. Most of those were relaxed by a learned potential and then loosely by DFT, which in a few left the potential's cell as it was.", "In our tests the cohesive energies of 22 transition metals missed by 0.4 eV per atom on average, and a compound carries its elements' errors in proportion.", "The states at the Fermi level are averaged over about 0.1 eV.", "A label such as Au1 counts that element's sites, in the structure's order.", "The formation energy is relative to bcc Ba, fcc Ca and fcc Au.", "Our list of phases has no other structure of this formula, so none was compared."], "structure": {"cell": {"a": 4.757, "b": 4.248, "c": 11.723}, "sites": [["Ba", "2a", 0, 0, 0], ["Ca", "2b", 0.5, 0, 0.2745], ["Au", "2a", 0, 0, 0.7237], ["Au", "2b", 0.5, 0, 0.5714]], "relaxed_in": "r²SCAN", "before_relaxation": {"source": "a calculated one from the Alexandria database", "space_group": "Amm2", "cell": {"a": 4.868, "b": 4.232, "c": 11.826}, "sites": [["Ba", "2a", 0, 0, 0], ["Ca", "2b", 0.5, 0, 0.2739], ["Au", "2a", 0, 0, 0.7241], ["Au", "2b", 0.5, 0, 0.5734]]}}, "values": {"formation_energy_eV_per_atom": -0.773, "energy_above_hull_meV_per_atom": 47, "cohesive_energy_eV_per_atom": 3.51, "band_gap_eV": 0.0, "states_at_fermi_level_per_eV_per_atom": 0.65, "unenhanced_sommerfeld_coefficient_mJ_per_K2_per_mol_of_atoms": 1.54, "density_g_per_cm3": 8.01, "volume_Å3_per_atom": 29.61, "magnetic_order": "none", "formation_energy_with_spin_orbit_eV_per_atom": -0.771, "band_gap_with_spin_orbit_eV": 0.0, "states_at_fermi_level_with_spin_orbit_per_eV_per_atom": 0.66, "dimensions_of_bonding": 3, "is_polar": true, "nearest_neighbours_Å": {"Au–Au": 2.97, "Ca–Au": 3.19, "Ba–Au": 3.24}, "neighbours": {"Ba": "7 Au (1 at 3.24, 4 at 3.30 and 2 at 3.37 Å) and 6 Ca (2 at 4.00 and 4 at 4.14 Å)", "Ca": "7 Au (2 at 3.19, 4 at 3.24 and 1 at 3.48 Å) and 6 Ba (2 at 4.00 and 4 at 4.14 Å)", "Au1": "2 Au at 2.97 Å, 3 Ba (1 at 3.24 and 2 at 3.37 Å) and 4 Ca at 3.24 Å", "Au2": "2 Au at 2.97 Å, 3 Ca (2 at 3.19 and 1 at 3.48 Å) and 4 Ba at 3.30 Å"}, "lowest_mixture_of_other_formulas": [{"formula": "BaAu", "space_group": "Pnma", "share_of_atoms": 0.5, "formation_energy_eV_per_atom": -0.789, "structure_is_from": "the Materials Project"}, {"formula": "CaAu", "space_group": "P2_1/m", "share_of_atoms": 0.5, "formation_energy_eV_per_atom": -0.853, "structure_is_by_analogy": true}], "energy_above_that_mixture_meV_per_atom": 47}, "notes_on_the_results": {"notes": ["No lower state came from starting with parallel spins."]}, "run_times": {"relaxation_and_ground_state": ["The learned potential PET-MAD, first guess at the structure, which DFT may not use (4 atoms): 11 s on 4 vCPUs (Intel Xeon).", "r²SCAN single point, 4 runs (4 atoms): from 8 s (270 k-points, light settings) to 15 s (270 k-points, spin-polarised, light settings) on 4 vCPUs (Intel Xeon), summing to 46 s.", "r²SCAN relaxation (4 atoms, 320 k-points, 6 steps): 47 s on 4 vCPUs (Intel Xeon).", "r²SCAN relaxation (4 atoms, 1,920 k-points, 7 steps): 26 s on 16 vCPUs (AMD EPYC).", "r²SCAN single point with band energies (4 atoms, 420 k-points, bands at 302 k-points): 52 s on 4 vCPUs (Intel Xeon).", "r²SCAN single point with density of states (4 atoms, 1,296 k-points): 42 s on 4 vCPUs (Intel Xeon).", "r²SCAN+SOC single point with density of states (4 atoms, 1,296 k-points): 35 s on 16 vCPUs (Intel Xeon).", "Together these used 29 vCPU-minutes."]}}